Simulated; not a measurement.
{"formula": "Ta2NiB3", "space_group": "Fmmm", "property": "Bader charges", "method": {"name": "r²SCAN, with Bader's analysis of the density", "program": "our DFT code", "known_error": "In our tests on over 100 crystals, our DFT code's and VASP's mean charges of an element differed by 0.01 e in the median, and by about 0.3 e at most, in perchlorates, where our DFT code's match a calculation with all the electrons."}, "notes": ["Sites are numbered by element in the order of the structure's list, and are given only where an element's atoms differ by 0.05 e or more.", "A Bader charge is not an oxidation state: in a salt it's usually smaller, and in an alloy it also counts how the atoms share the space.", "Our own script averages the atoms' charges, and gives any maximum of the density on a bond between two like atoms of a non-metal or metalloid to those atoms.", "Electrons between the atoms, as in an electride, count as an atom's unless the density has a maximum there.", "The values leave out spin–orbit coupling."], "values": {"mean_charges_e": {"Ta": 1.65, "Ni": -0.97, "B": -0.77}, "charges_of_unlike_sites_e": {"B1": -0.7, "B2": -0.81}, "mean_basin_volumes_Å3": {"Ta": 11.8, "Ni": 11.6, "B": 8.7}}, "structure": {"cell": {"a": 6.531, "b": 6.646, "c": 11.293}, "sites": [["Ta", "8f", 0.25, 0.25, 0.25], ["Ta", "8h", 0, 0.2427, 0], ["Ni", "8i", 0, 0, 0.3325], ["B", "8i", 0, 0, 0.1579], ["B", "16n", 0.237, 0, 0.0793]], "relaxed_in": "r²SCAN", "starting_structure": "a calculated one from the Alexandria database"}, "ground_state": {"method": "r²SCAN", "program": "our DFT code", "energy_above_hull_meV_per_atom": 71, "magnetic_order": "none"}, "run_times": {"this_property": ["Our DFT code, r²SCAN single point with Bader charges (12 atoms, 864 k-points): 25 s on 16 vCPUs (AMD EPYC)."]}}